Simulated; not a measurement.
{"formula": "BaZnPF", "space_group": "P4/nmm", "property": "point defect", "of": {"defect": "F on P's site"}, "method": {"name": "r²SCAN supercell at one k-point, searched from several starting structures in PBEsol, relaxed in VASP, given its energies by single points in our DFT code, corrected for its size, and set against HSE06's band edges", "program": "VASP 6.6.1 for the supercells' structures, with our DFT code for their energies, our DFT code for the band edges and the permittivity, and pydefect 0.10.1 for the correction", "known_error": "This sort of defect wasn't checked systematically, but donors' levels deeper than 0.1 eV were 0.4 eV from measured ones on average, and anion vacancies' 0.6 eV; formation energies were 0.5 eV off for Schottky and Frenkel pairs, nearly all in halides, and a like calculation of neutral oxygen vacancies was 0.8 eV off. All those tests but the oxygen vacancies' had VASP's energies for the supercells, and not our DFT code's. The cells weren't relaxed again in our DFT code, which would usually change the energies only slightly. A capture's relaxation and emission peak are more sensitive to that."}, "notes": ["Charges from +2 to 0 were calculated, in a supercell of 64 atoms whose images lie 11.7 Å apart. There, at one mean-value k-point, away from Γ, VASP relaxed 13 defect structures with PBEsol, and then, with r²SCAN, the best at each charge that the defect held. A relaxation stops, often at its first step in the second functional, once it is predicted to gain under 4 meV more in the first or 8 meV in the second, and that gain is counted. One that runs out of steps may have up to 50 meV left. The size correction (after Kumagai and Oba) uses a static permittivity of 12.8 to 17.4 by axis.", "F₂ is taken as no richer than at 1000 K and 1 bar, and all else is at 0 K.", "Only the nearest neighbours are listed, so longer bonds may be left out."], "caution": "Some of these results are doubtful; see the notes after them.", "values": {"host_band_gap_eV": 1.23, "stable_charges": [2, 0], "further_charges_may_be_stable": true, "transition_levels": [{"charges": "+2/0", "above_valence_band_eV": 0.66, "below_conduction_band_eV": 0.56}], "formation_energy_with_fermi_level_at_valence_band_top_eV": {"+2": 0.53, "+1": 1.31, "0": 1.85}, "formation_energy_with_fermi_level_in_mid_gap_eV": 1.75, "growth_for_these_energies": {"favours_the_defect": "most", "chemical_potentials_from_elements_at_0_K_eV": {"F": -4.8, "P": -0.69}, "in_equilibrium_with": ["elemental Zn", "solid BaF₂ from the Materials Project"]}, "opposite_growth": {"chemical_potentials_from_elements_at_0_K_eV": {"F": -5.17, "P": -0.34}, "in_equilibrium_with": ["solid BaZn₂P₂ (structure by analogy)", "solid BaP₂ from the Materials Project"], "adds_to_formation_energy_eV": 0.72}, "capture_of_a_carrier": {"charge_before": 1, "captures": "electron", "zero_phonon_line_eV": 0.69, "relaxation_energy_eV": 0.6, "mean_phonon_energy_meV": 18, "huang_rhys_factor": 32.9, "classical_barrier_to_nonradiative_capture_eV": 0.0, "emission_peak_if_radiative_eV": null, "emission_width_at_300_K_eV": null}}, "structure": {"origin_choice": 2, "cell": {"a": 4.141, "c": 9.497}, "sites": [["Ba", "2c", 0.25, 0.25, 0.3312], ["Zn", "2a", 0.75, 0.25, 0], ["P", "2c", 0.25, 0.25, 0.8531], ["F", "2b", 0.75, 0.25, 0.5]], "relaxed_in": "r²SCAN", "starting_structure": "a measured one from the Crystallography Open Database"}, "ground_state": {"method": "r²SCAN", "program": "our DFT code", "energy_above_hull_meV_per_atom": 0, "magnetic_order": "none"}, "notes_on_the_results": {"notes": ["Aligned by the mean electrostatic potential, HSE06's valence-band top lies 0.29 eV below r²SCAN's, and its conduction-band bottom 0.20 eV above r²SCAN's, whose gap is 0.74 eV with the supercell's settings. Unless it is said below, a deep level stays put while those edges move, so its depth changes by that edge's shift.", "The formation energies and levels are from single points in our DFT code with r²SCAN, at the same k-point, on the structures that VASP relaxed: the perfect cell's and the defect's at charges of +2, +1 and 0. The elements' energies are our DFT code's too, as the chemical potentials are. The structures, the spins, the orbitals that decide which states count and the relaxation that follows a capture are VASP's. So are r²SCAN's own gap and band edges above.", "The level (+2/0) takes more than one electron at once (negative U), and there the charge +1 lies 0.12 eV higher.", "At a charge of +2, it has 4 Ba at 2.91 Å, 4 F at 3.13 Å and 4 Zn at 3.53 Å, where P had 4 Zn at 2.50 Å and 4 Ba at 3.41 Å, and lies 1.0 Å off the site. At a charge of 0, it has 4 Ba at 2.79 to 2.83 Å and 4 F at 2.84 to 2.87 Å, where P had 4 Zn at 2.50 Å and 4 Ba at 3.41 Å (of which 4 Zn are now 3.62 Å away), and lies 1.6 Å off the site.", "At a charge of +1 the defect can capture an electron from the conduction-band bottom, which frees 0.69 eV. The atoms then move, by 4.4 amu^½ Å in mass-weighted distance, and give 0.60 eV to phonons, so the emission peaks at 0.08 eV. Of that relaxation, 0.15 eV is the correction for the cell's size, mostly for the ions' polarisation beyond it. The motion and its forces are only those within the cell. By the forces that set off that motion, the phonons' mean energy is 18 meV, and so the Huang–Rhys factor is 33. That makes the band 0.25 eV wide at half its height in the cold, and 0.42 eV at 300 K. The two states' parabolas cross 0.00 eV up, which is the classical barrier to capture without light. Any error in HSE06's gap passes into these energies. This capture is at the level (+1/0), 0.54 eV above the valence-band top and 0.69 eV below the conduction-band bottom. That isn't among the levels above, since the state at a charge of +1 misses being stable by 0.12 eV where it comes nearest. In that state, with one unpaired electron, it has 4 Ba at 2.84 Å and 4 F at 2.95 Å, where P had 4 Zn at 2.50 Å and 4 Ba at 3.41 Å (of which 4 Zn are now 3.62 Å away), and lies 1.4 Å off the site. Stiff modes rule the phonons' mean energy, so the Huang–Rhys factor is a lower bound. By these energies so much of what the capture frees goes to phonons that it would hardly give light, so its peak and width are only for information. In our tests in GaN, this method's emission peaks were 0.15 to 0.9 eV too low.", "No run was made at a negative charge, since the search stops where PBEsol shows no level of the defect's own for more electrons, so such a state isn't ruled out. Not every starting structure settled in the search for a distortion that traps an electron at a charge of +2, so a lower state at a charge of +1 may have been missed.", "The remaining notes are on the crystal's structure and ground state.", "At its size, the gap in r²SCAN is typically 20 to 40% too narrow, by our tests, and can be under half the real one."]}, "run_times": {"this_property": ["Our DFT code, r²SCAN single point (8 atoms, 64 k-points): 8 s on 4 vCPUs (AMD EPYC).", "Our DFT code, HSE06 single point (8 atoms, 147 k-points): 25 s on 16 vCPUs (Intel Xeon).", "Our DFT code, r²SCAN single point with band energies (8 atoms, 147 k-points, bands at 4 k-points): 6 s on 4 vCPUs (Intel Xeon).", "Our DFT code, r²SCAN DFPT Γ-point phonons, permittivity and Born charges with their ground state (8 atoms, 256 k-points, further k-points of its own for the field's response): 48 s on 16 vCPUs (AMD EPYC).", "pydefect, finite-size charge corrections, 10 runs: 2 to 3 s each on 4 vCPUs, summing to 22 s.", "Our DFT code, r²SCAN single point, 4 runs (64 atoms, 1 k-point): from 47 s (charged cell) to 1.8 min (spin-polarised, charged cell) on 4 vCPUs (Intel Xeon), summing to 4.2 min.", "Its runs, timed or not, include those on the perfect crystal, and any on an element, but not those behind its hull of competing phases."]}}